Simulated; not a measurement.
{"formula": "NaBaScSi2O7", "space_group": "P2_1/m", "property": "Seebeck coefficient against doping and temperature", "of": {"carriers": "electrons"}, "method": {"name": "Boltzmann equation at a constant relaxation time, on r²SCAN's bands with spin–orbit coupling", "program": "The DFT code and BoltzTraP2 26.3.1", "known_error": "In our only tests with gaps over 1 eV in r²SCAN, on three oxides and TiCoSb, whose gaps reach 2.2 eV, it fell short of all 14 measured coefficients, typically by a third."}, "notes": ["BoltzTraP2 interpolated the bands from 145 k-points that symmetry leaves distinct, and misses further points near the edges by about 2 meV.", "Each mass is that of one parabolic band with as many electrons and the same conductivity or Seebeck coefficient.", "The values without an axis are for grains of all orientations side by side. In so low a symmetry the axes are the conductivity's principal ones, which are found anew at each doping and temperature.", "While one sign of carrier conducts, the coefficient depends on how the relaxation time changes with energy, and not on its length. The second set of values has scattering in proportion to the density of states, which in doped crystals missed measurements by more, nearly always falling short, and sometimes had the wrong sign.", "Doping only moves the Fermi level in the static crystal's bands, which is crude at 10²¹ per cm³. Phonon drag and polarons are left out, and whether the crystal can be so doped or so heated isn't calculated.", "The remaining notes are on the crystal's structure and ground state.", "The gap in r²SCAN is typically 20 to 30% too narrow, by our tests."], "structure": {"cell": {"a": 6.84, "b": 5.637, "c": 8.822, "beta": 109.45}, "sites": [["Na", "2e", 0.2285, 0.25, 0.0042], ["Ba", "2e", 0.206, 0.25, 0.5343], ["Sc", "2e", 0.8001, 0.25, 0.7335], ["Si", "2e", 0.5522, 0.25, 0.3193], ["Si", "2e", 0.8584, 0.25, 0.1562], ["O", "2e", 0.6129, 0.25, 0.1515], ["O", "2e", 0.763, 0.25, 0.4752], ["O", "2e", 0.8645, 0.25, 0.9757], ["O", "4f", 0.036, 0.5092, 0.7489], ["O", "4f", 0.4183, 0.0139, 0.3146]], "relaxed_in": "r²SCAN", "starting_structure": "a measured one from the Crystallography Open Database"}, "values": {"net_doping_per_cm3": [1e+18, 1e+19, 1e+20, 1e+21], "seebeck_coefficient_microvolt_per_K": {"300 K": [-420, -229, -76, -52], "600 K": [-531, -336, -167, -89], "900 K": [-639, -442, -259, -131]}, "seebeck_coefficient_with_scattering_by_density_of_states_microvolt_per_K": {"300 K": [-368, -182, -36, 75], "600 K": [-462, -266, -86, 67], "900 K": [-546, -348, -158, 10]}, "seebeck_coefficient_by_axis_microvolt_per_K": {"best conducting": {"300 K": [-420, -228, -68, -75], "600 K": [-512, -365, -207, -122], "900 K": [-682, -486, -302, -163]}, "second": {"300 K": [-421, -230, -89, -24], "600 K": [-559, -316, -136, -54], "900 K": [-602, -405, -217, -98]}, "third": {"300 K": [-420, -228, -73, -11], "600 K": [-521, -325, -150, -35], "900 K": [-616, -419, -233, -82]}}, "conductivity_over_relaxation_time_1e18_per_ohm_m_s": {"300 K": [0.048, 0.48, 4.4, 16], "600 K": [0.037, 0.37, 3.1, 13], "900 K": [0.02, 0.2, 1.8, 9.8]}, "conductivity_over_relaxation_time_by_axis_1e18_per_ohm_m_s": {"best conducting": {"300 K": [0.053, 0.53, 4.7, 29], "600 K": [0.039, 0.39, 3.5, 22], "900 K": [0.025, 0.25, 2.3, 16]}, "second": {"300 K": [0.046, 0.46, 4.3, 11], "600 K": [0.039, 0.38, 3.0, 9.0], "900 K": [0.018, 0.18, 1.5, 6.8]}, "third": {"300 K": [0.045, 0.45, 4.1, 8.5], "600 K": [0.034, 0.34, 2.7, 7.8], "900 K": [0.017, 0.17, 1.4, 6.3]}}, "fermi_level_above_the_conduction_band_bottom_eV": {"300 K": [-0.06, 0.01, 0.13, 0.29], "600 K": [-0.19, -0.07, 0.08, 0.25], "900 K": [-0.38, -0.2, -0.02, 0.19]}, "conductivity_mass_in_electron_masses": {"300 K": [0.59, 0.59, 0.65, 1.7], "600 K": [0.75, 0.77, 0.92, 2.2], "900 K": [1.4, 1.4, 1.6, 2.9]}, "seebeck_mass_in_electron_masses": {"300 K": [0.57, 0.57, 0.57, 1.8], "600 K": [0.67, 0.68, 0.77, 1.6], "900 K": [1.0, 1.0, 1.1, 1.7]}, "highest_power_factor_over_relaxation_time_1e10_W_per_m_K2_s": {"300 K": 4.5, "600 K": 10, "900 K": 17}, "doping_at_that_power_factor_per_cm3": {"300 K": 9e+20, "600 K": 9e+20, "900 K": 8e+20}, "seebeck_coefficient_at_that_power_factor_microvolt_per_K": {"300 K": -55, "600 K": -93, "900 K": -139}, "with_a_coefficient_of_at_least_100_microvolt_per_K": {"highest_power_factor_over_relaxation_time_1e10_W_per_m_K2_s": {"300 K": 3.1, "600 K": 10}, "doping_at_that_power_factor_per_cm3": {"300 K": 3e+19, "600 K": 6e+20}, "seebeck_coefficient_at_that_power_factor_microvolt_per_K": {"300 K": -138, "600 K": -100}}, "gap_of_these_bands_eV": 5.37}, "ground_state": {"method": "r²SCAN", "program": "dft", "energy_above_hull_meV_per_atom": 0, "magnetic_order": "none"}, "notes_on_the_results": {"notes": ["The bands have a gap of 5.37 eV, against a gap of 5.37 eV without spin–orbit coupling.", "Within 0.3 eV of their bottom, the conduction bands have minima at Γ (one valley), at the zone-boundary point k = (0, 0, 0.5) (one valley, 0.23 eV higher) and at Γ (one valley, 0.24 eV higher). Here k is in the reciprocal axes of the conventional cell. Valleys with a barrier of under 15 meV between them count as one.", "The highest power factor is sought among the dopings of 10¹⁷ to 10²¹ per cm³ that give the coefficient the carriers' own sign, and leave the Fermi level within 0.5 eV of the gap. At 300 and 600 K its coefficient is under 100 μV/K in size, so the carriers' own conduction of heat would leave a poor thermoelectric."]}, "run_times": {"this_property": ["r²SCAN+SOC single point with band energies, 3 runs (24 atoms, 36 k-points): from 35 s (bands at 34 k-points) to 87 s (bands at 101 k-points) on 16 vCPUs (Intel Xeon), summing to 2.6 min.", "BoltzTraP2, band interpolation and Boltzmann transport (24 atoms, 22 bands, 145 irreducible k-points): 8 s on 4 vCPUs (AMD EPYC).", "BoltzTraP2, band interpolation and search for valleys (24 atoms, 22 bands, 145 irreducible k-points): 4 s on 4 vCPUs (AMD EPYC).", "Together these used 43 vCPU-minutes."]}}